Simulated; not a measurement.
{"formula": "Ce2SeS2", "space_group": "Immm", "property": "effective masses", "method": {"name": "r²SCAN+rVV10 without spin–orbit coupling or phonons, as the bare bands' conductivity masses, averaged over each edge's carriers at 300 K", "program": "The DFT code and BoltzTraP2 26.3.1", "known_error": "We have no test on magnets or on bands as narrow as its holes', whose masses depend strongly on the functional, and whose real carriers often hop as small polarons."}, "notes": ["A carrier's mass is the harmonic mean over directions.", "The distance to the next band is the least at one k-point, among the states within 0.1 eV of the edge.", "The masses are averaged over magnetic domains.", "The moments are held in their order, which a real crystal may have lost at 300 K. Another order, even of nearly the same energy, can halve or double a heavy mass.", "Values are capped at 50 mₑ. A heavier mass is only rough, and the interpolation's noise can make it far too light.", "The remaining notes are on the crystal's structure and ground state.", "r²SCAN leaves the 4f electron of trivalent Ce at the Fermi level, which can make an insulator a metal. A partly filled 4f shell has several states in r²SCAN, and a calculation can end in one that is up to 0.1 eV per atom above the lowest.", "Beside the open 4f shell of trivalent Ce, Eu or Yb, the gap in r²SCAN+rVV10 usually opens at the 4f levels, and was 4 to 8 times too narrow in our tests on five oxides.", "r²SCAN+rVV10 can choose the wrong magnetic order, or give one to a crystal that really has none."], "caution": "Some of these results are doubtful; see the notes after them.", "structure": {"cell": {"a": 4.259, "b": 5.523, "c": 13.491}, "sites": [["Ce", "4i", 0, 0, 0.1572], ["Se", "2b", 0, 0.5, 0.5], ["S", "4j", 0.5, 0, 0.2961]], "relaxed_in": "r²SCAN+rVV10", "starting_structure": "a calculated one from the Alexandria database"}, "values": {"electron_mass_mₑ": 1.3, "electron_masses_by_direction_mₑ": {"along a": 0.86, "along c": 1.1, "along b": 3.7}, "electron_density_of_states_mass_mₑ": 1.3, "effective_density_of_conduction_states_at_300_K_per_cm3": 3.9e+19, "distance_to_the_next_conduction_band_of_its_spin_eV": 0.14, "hole_mass_mₑ": "over 50", "hole_masses_by_direction_mₑ": {"along c": "over 50", "along b": "over 50", "along a": "over 50"}, "hole_density_of_states_mass_mₑ": 27, "effective_density_of_valence_states_at_300_K_per_cm3": 3.5e+21, "distance_to_the_next_valence_band_of_its_spin_eV": 0.0}, "ground_state": {"method": "r²SCAN+rVV10", "program": "dft", "energy_above_hull_meV_per_atom": 84, "magnetic_order": "antiferromagnetic", "kind_of_order_is_decided_in_this_method": false}, "notes_on_the_results": {"notes": ["Holes: 50 mₑ along c, 150 along b and 420 along a, with a harmonic mean of 100. Their density-of-states mass, with all bands and valleys, is 27.0 mₑ. At the edge's own wavevector, the next band of its spin lies 0.08 eV lower. Among the states within 0.1 eV of the edge, that vertical distance falls to zero.", "HSE06 puts a band edge in another valley, so the masses may differ from these.", "The gap of these bands, 0.59 eV, is well under HSE06's, 2.85, so their edges may be other states than the real ones, or have other shapes.", "The conduction band may be cerium's 4f, which r²SCAN misplaces.", "The magnetic cell is twice as large as the crystal's primitive cell. That folds the bands, so the next band can be the same one, brought from another wavevector.", "The remaining notes are on the crystal's structure and ground state.", "The magnetic order is undecided, since the lowest states are too close to rank with confidence."]}, "run_times": {"this_property": ["r²SCAN+rVV10 single point with band energies, 5 runs (10 atoms, 135 k-points, spin-polarised): from 2.9 min (bands at 186 k-points) to 5.4 min (bands at 320 k-points) on 16 vCPUs (Intel Xeon), summing to 21 min.", "BoltzTraP2, band interpolation and Boltzmann transport (10 atoms, 14 bands, 317 irreducible k-points): 7 s on 4 vCPUs (Intel Xeon).", "Together these used 5.6 vCPU-hours."]}}